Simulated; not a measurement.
{"formula": "VRuAu", "space_group": "P4/nmm", "property": "Mössbauer parameters", "of": {"nucleus": "197Au"}, "method": {"name": "r²SCAN", "program": "dft", "known_error": "Those of linear gold(I) were 11 to 38% too small, and those of square-planar gold(III) up to 1.9 mm/s off, most of all where the measured one is near zero."}, "notes": ["Spin–orbit coupling is left out, which can move the gradients at and beside Au. In our tests it moved some heavy elements' by next to nothing, and Bi's in Bi₂Se₃ by over half."], "values": {"sites": {"Au": {"isomer_shift_mm_per_s": null, "quadrupole_splitting_mm_per_s": -0.03, "Vzz_1e21_V_per_m2": -0.25, "asymmetry": 0, "Vzz_axis": "along c"}}}, "structure": {"origin_choice": 2, "cell": {"a": 2.955, "c": 10.193}, "sites": [["V", "2c", 0.25, 0.25, 0.0757], ["Ru", "2c", 0.25, 0.25, 0.7954], ["Au", "2c", 0.25, 0.25, 0.4018]], "relaxed_in": "r²SCAN", "starting_structure": "a calculated one from the Alexandria database"}, "ground_state": {"method": "r²SCAN", "program": "dft", "energy_above_hull_meV_per_atom": 76, "magnetic_order": "none"}, "notes_on_the_results": {"notes": ["The parameters are for atoms at rest. Velocities are for the γ ray of 77.3 keV. The splitting has the sign of eQVzz, for the ground level's tabulated quadrupole moment Q of +547 mb (Stone, IAEA, INDC(NDS)-0833, 2021).", "At Au the isomer shift comes out as +0.63 mm/s.", "By Löwdin's projections in the DFT code, Au's d orbitals hold 9.73 electrons, and dxy + dx²−y² − (dxz + dyz)/2 − dz² is +0.01, with z along the axis of Vzz. These counts move charge from anions to cations, so they compare only between sites with like neighbours, and to about 0.03 electron. A positive imbalance makes Vzz more positive, but uneven p orbitals, which aren't counted, often outweigh it.", "The isomer shift is against a source in Pt, from the density at the nucleus by a straight line that is fitted to the measured shifts of 12 sites. It misses those by nearly a fifth of their range, so the shift isn't given as a value."]}, "run_times": {"this_property": ["r²SCAN single point with electric field gradients (6 atoms, 4,410 k-points): 52 s on 4 vCPUs (Intel Xeon).", "r²SCAN single point with electric field gradients on a coarser k-mesh as a check (6 atoms, 2,048 k-points): 26 s on 4 vCPUs (Intel Xeon).", "r²SCAN single point (6 atoms, 972 k-points): 19 s on 4 vCPUs (AMD EPYC).", "Together these used 6.5 vCPU-minutes."]}}